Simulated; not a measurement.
{"property": "binding energies and charge levels of a defect pair", "host": "rock-salt MgO", "formula": "MgO", "space_group": "Fm-3m", "defect": "Al on a site of Mg next to N on a site of O", "symbol": "Al_Mg–N_O", "method": "The defects' values and the gaps are calculated by DFT, and not measured. The main ones are the hybrid HSE06's, with PBE0's and r²SCAN's beside them where those were obtained. The program is the DFT code, a plane-wave PAW code, at 420 eV, with one mean-value k-point in each supercell. In every functional the cell is held at r²SCAN's lattice, and the host's sites and the distances between them are r²SCAN's. At each charge r²SCAN relaxed many starts in the small cell (sites, bonds made or broken, spins and random moves), and the best of those in the main cell. HSE06 then relaxed the best few at the charges that might be stable, with further starts where a carrier might settle on one atom. PBE0, whose gap is wider, relaxed HSE06's lowest states again. Charged cells have Kumagai and Oba's correction (Phys. Rev. B 89, 195205), by our own code, with the static permittivity. Band edges are the perfect crystal's in the same functional, a hybrid's from a coarse mesh plus r²SCAN's change to a fine one, and they aren't shifted to the measured gap. As a check of the size, r²SCAN's lowest structures were relaxed again in the large cell. There is no spin–orbit coupling, dispersion term or vibrational energy. Each run's spin is collinear and fixed. Open shells with no net spin were tried only on dangling bonds in a covalent crystal, or where some moments had turned over by themselves. Holes on separate anions were mostly tried only with parallel spins, so their net spin is undecided.", "known_error": "Against 60 measured levels of pairs, most of them in Si and none a deep one in an oxide, this method's HSE06 missed by 0.09 eV on average and by at most 0.42, so close levels or spins may be in the wrong order, and 14 of the 60 came out metastable or at or beyond a band's edge. Against 18 measured binding energies HSE06 missed by 0.21 eV on average and by at most 0.74, nearly always binding too strongly. Other functionals' values weren't checked against measurements. Levels in wide-gap oxides and nitrides are probably less sure, since they move with the share of exact exchange. The large cell moved about 95% of r²SCAN's levels and bindings by 0.09 eV or less, though it tends to move a layered host's further. Searching 61 defects again, with three times the random moves, found a lower state in HSE06 for 5 of them, by 0.2 to 0.5 eV, and at 7 of 183 stable charges.", "definitions": "The two parts are nearest neighbours of their kinds of site, and an interstitial lies beside its partner or on an atom beside it. A binding energy is the separate parts' energy less the pair's, so it's positive where they attract. At a fixed charge the parts share it in the cheapest way that their counted states allow, which may leave a hole (h⁺) or an electron (e⁻) to the crystal. At a given Fermi level each has its own stable charge, and electrons come and go at that level. A neutral defect is the lowest of its neutral state and its charged ones with their carriers given to the crystal, at the band's edge or self-trapped. Each charge has the lowest sites, shape and spin that were found for it, so a level may join states on unlike sites. Levels are thermodynamic. Stable charges, structures and unlabelled values are HSE06's. A level at or just beyond an edge is of a localised state, and may lie inside the real gap, above all where HSE06's is too narrow. Another functional's values are for the same charges, from its own valence band, and may lie outside its own gap. They're left out where no such state was obtained in it, or its lowest isn't counted. A state isn't counted if a carrier has over 30% of its weight spread on the far half of the atoms, so shallow, hydrogen-like levels are missing, and such a donor or acceptor shows as charged across the gap. Nor is one in which the host breaks down at an extreme charge, by joining its anions with more holes than the parts bring or by further atoms leaving their sites, though most that have a milder charge's shape do count, as do most pairs with v_O at +2. Such states weren't searched in full. A state's energy is its cell's less the perfect cell's, with its electrons exchanged at the valence band's top and no reservoir for its atoms. Its nearest atoms are in Å from its middle. An atom's moment is the spin in its share of the cell, which can be a neighbour's dangling bond's. A small v is a vacancy.", "notes_with_values_in_HSE06_unless_they_name_another_method": ["Some of these results are doubtful; see the notes after them."], "band_gap_eV": {"HSE06": 6.54, "PBE0": 7.28, "r2SCAN": 5.68}, "binding_energies": {"at_fixed_charge": [{"reaction": "Al_Mg(+1) + N_O(+3) → Al_Mg–N_O(+4)", "binding_eV": {"HSE06": -0.6, "PBE0": -0.6, "r2SCAN": -0.63, "r2SCAN_in_the_large_cell": -0.61}}, {"reaction": "Al_Mg(+1) + N_O(+1) → Al_Mg–N_O(+2)", "binding_eV": {"HSE06": -0.32, "PBE0": -0.33, "r2SCAN": -0.29, "r2SCAN_in_the_large_cell": -0.29}}, {"reaction": "Al_Mg(+1) + N_O(0) → Al_Mg–N_O(+1)", "binding_eV": {"HSE06": 0.21, "PBE0": 0.21, "r2SCAN": 0.22, "r2SCAN_in_the_large_cell": 0.22}}, {"reaction": "Al_Mg(+1) + N_O(-1) → Al_Mg–N_O(0)", "binding_eV": {"HSE06": 0.88, "PBE0": 0.88, "r2SCAN": 0.9, "r2SCAN_in_the_large_cell": 0.89}}], "by_fermi_level_in_HSE06": [{"fermi_level": "the valence band's top", "reaction": "Al_Mg(+1) + N_O(+4) + e⁻ → Al_Mg–N_O(+4)", "binding_eV": {"HSE06": -0.81}}, {"fermi_level": "mid-gap", "reaction": "Al_Mg(+1) + N_O(-1) → Al_Mg–N_O(0)", "binding_eV": {"HSE06": 0.88}}, {"fermi_level": "the conduction band's bottom", "reaction": "Al_Mg(+1) + N_O(-1) → Al_Mg–N_O(0)", "binding_eV": {"HSE06": 0.88}}], "between_neutral_defects_in_HSE06": {"binding_eV": {"HSE06": 4.98}, "with_their_carriers_in_the_crystal": ["Al_Mg(+1)"]}, "further_apart_in_r2SCAN": {"charge": 0, "about": "Some pairings beyond nearest neighbours, on the nearest pair's kinds of site, each relaxed once at its spin, with no search. A negative energy means that it's bound more strongly.", "pairings": [{"sites_apart_Å": 3.64, "energy_above_the_nearest_pair_eV": {"r2SCAN": 0.54}}, {"sites_apart_Å": 4.7, "energy_above_the_nearest_pair_eV": {"r2SCAN": 0.5}}]}}, "stable_charges_in_HSE06": [4, 2, 1, 0], "charge_transition_levels": [{"transition": "(+4/+2)", "above_valence_band_eV": {"HSE06": 0.15, "PBE0": 0.52, "r2SCAN": -0.96, "r2SCAN_in_the_large_cell": -0.91}, "below_conduction_band_in_HSE06_eV": 6.39}, {"transition": "(+2/+1)", "above_valence_band_eV": {"HSE06": 0.54, "PBE0": 0.91, "r2SCAN": -0.09, "r2SCAN_in_the_large_cell": -0.08}, "below_conduction_band_in_HSE06_eV": 6.0}, {"transition": "(+1/0)", "above_valence_band_eV": {"HSE06": 1.77, "PBE0": 2.16, "r2SCAN": 1.09, "r2SCAN_in_the_large_cell": 1.09}, "below_conduction_band_in_HSE06_eV": 4.77}], "levels_of_metastable_charges_between": [{"transition": "(+4/+3)", "above_valence_band_eV": {"HSE06": 0.38, "r2SCAN": -0.68}, "below_conduction_band_in_HSE06_eV": 6.16}], "parts_alone": {"Al_Mg": {"stable_charges_in_HSE06": [1], "charge_transition_levels": []}, "N_O": {"stable_charges_in_HSE06": [4, 3, 1, 0, -1], "charge_transition_levels": [{"transition": "(+4/+3)", "above_valence_band_eV": {"HSE06": 0.21, "PBE0": 0.58, "r2SCAN": -0.62, "r2SCAN_in_the_large_cell": -0.57}, "below_conduction_band_in_HSE06_eV": 6.33}, {"transition": "(+3/+1)", "above_valence_band_eV": {"HSE06": 0.29, "PBE0": 0.66, "r2SCAN": -0.79, "r2SCAN_in_the_large_cell": -0.75}, "below_conduction_band_in_HSE06_eV": 6.25}, {"transition": "(+1/0)", "above_valence_band_eV": {"HSE06": 1.07, "PBE0": 1.45, "r2SCAN": 0.42, "r2SCAN_in_the_large_cell": 0.43}, "below_conduction_band_in_HSE06_eV": 5.47}, {"transition": "(0/-1)", "above_valence_band_eV": {"HSE06": 2.45, "PBE0": 2.84, "r2SCAN": 1.77, "r2SCAN_in_the_large_cell": 1.76}, "below_conduction_band_in_HSE06_eV": 4.1}], "levels_of_metastable_charges_between": [{"transition": "(+3/+2)", "above_valence_band_eV": {"HSE06": 0.45, "PBE0": 0.82, "r2SCAN": -0.57, "r2SCAN_in_the_large_cell": -0.53}, "below_conduction_band_in_HSE06_eV": 6.09}, {"transition": "(+2/+1)", "above_valence_band_eV": {"HSE06": 0.12, "PBE0": 0.5, "r2SCAN": -1.01, "r2SCAN_in_the_large_cell": -0.98}, "below_conduction_band_in_HSE06_eV": 6.42}]}}, "states": [{"method": "HSE06", "charge": 6, "stable_for_fermi_levels_eV": null, "net_spin_μB": 0, "structure": "One N lies between the sites, with 3 O at 1.41 Å and 4 Mg at 2.19 to 2.29 Å. One Al lies on a 6-fold site of Mg, with 5 O at 1.79 to 1.92 Å. A 6-fold site of O is empty, 1.72 Å from the N and 2.38 Å from the Al. Those two atoms are 3.67 Å apart.", "energy_eV": {"HSE06": 1569.474}, "of_which_Kumagai_Oba_correction_eV": 6.192}, {"method": "HSE06", "charge": 5, "stable_for_fermi_levels_eV": null, "net_spin_μB": 1, "structure": "One N lies between the sites, with 2 O at 1.35 to 1.36 Å and 4 Mg at 1.96 to 2.42 Å. One Al lies on a 6-fold site of Mg, with 5 O at 1.80 to 1.93 Å. A 6-fold site of O is empty, 1.61 Å from the N and 2.37 Å from the Al. Those two atoms are 3.43 Å apart. Its largest moments, in μB, are 0.55 on N, 0.17 on O and 0.15 on O.", "energy_eV": {"HSE06": 1568.911}, "of_which_Kumagai_Oba_correction_eV": 4.299}, {"method": "HSE06", "charge": 4, "stable_for_fermi_levels_eV": [0.0, 0.15], "net_spin_μB": 0, "structure": "One Al lies 0.71 Å from a 6-fold site of Mg, with 3 O at 1.74 to 1.75 Å and 1 N at 1.80 Å. One N lies between the sites, with 2 O at 1.47 Å, 1 Al at 1.80 Å and 3 Mg at 2.28 to 2.47 Å. A 6-fold site of O is empty, 2.56 Å from the Al and 1.59 Å from the N. Those two atoms are 1.80 Å apart.", "energy_eV": {"HSE06": 1568.393}, "of_which_Kumagai_Oba_correction_eV": 2.812, "nearest_atoms": ["Al -1.21 0.47 -0.47", "N -0.08 -0.52 0.52", "O -0.68 -1.81 0.13", "O -0.68 -0.13 1.81", "O -2.87 0.10 -0.10", "O -0.84 2.14 -0.10", "O -0.83 0.10 -2.14", "Mg 1.37 -0.02 2.21", "Mg 1.37 -2.21 0.01", "Mg 1.31 0.06 -2.34", "Mg 1.31 2.34 -0.06", "Mg 3.59 0.05 -0.05", "Mg -0.81 -2.20 2.19", "Mg -0.81 2.30 -2.30", "Mg -3.05 0.05 -2.29", "Mg -3.05 2.29 -0.05", "O 1.31 -2.10 2.10", "O 1.25 -1.97 -2.06", "O 1.24 2.06 1.97", "O 1.25 2.10 -2.09", "O 3.33 0.05 -2.09", "O 3.34 2.10 -0.05", "O -2.89 2.14 -2.14", "O 3.36 0.04 2.00", "O 3.36 -2.01 -0.04"], "next_state_found": {"method": "HSE06", "higher_by_eV": {"HSE06": 0.51}, "net_spin_μB": 0, "structure": "One N lies between the sites, with 2 O at 1.48 to 1.49 Å and 4 Mg at 1.88 to 2.47 Å. One Al lies on a 6-fold site of Mg, with 5 O at 1.81 to 1.94 Å. A 6-fold site of O is empty, 1.45 Å from the N and 2.36 Å from the Al. Those two atoms are 3.27 Å apart."}}, {"method": "HSE06", "charge": 3, "stable_for_fermi_levels_eV": null, "net_spin_μB": 1, "structure": "One Al lies 0.36 Å from a 6-fold site of Mg, with 5 O at 1.80 to 2.00 Å and 1 N at 1.87 Å. One N lies 0.87 Å from a 6-fold site of O, with 1 O at 1.46 Å, 1 Al at 1.87 Å and 3 Mg at 2.00 to 2.37 Å. Those two atoms are 1.87 Å apart. Of the host's other atoms, these have drawn apart: O–Mg from 2.10 to 2.81 Å. Its largest moments, in μB, are 0.72 on N and 0.10 on O.", "energy_eV": {"HSE06": 1568.775}, "of_which_Kumagai_Oba_correction_eV": 1.563}, {"method": "HSE06", "charge": 2, "stable_for_fermi_levels_eV": [0.15, 0.54], "net_spin_μB": 2, "structure": "One Al lies on a 6-fold site of Mg, with 5 O at 1.89 to 1.97 Å and 1 N at 2.01 Å. One N lies on a 6-fold site of O, with 1 Al at 2.01 Å, 5 Mg at 2.25 to 2.35 Å and 4 O at 2.73 to 2.74 Å. Those two atoms are 2.01 Å apart. Its largest moments, in μB, are 1.50 on N.", "energy_eV": {"HSE06": 1568.692}, "of_which_Kumagai_Oba_correction_eV": 0.684, "nearest_atoms": ["Al 0.00 0.00 1.01", "N 0.00 0.00 -1.01", "O 0.00 0.00 2.89", "O -1.96 0.00 0.90", "O 1.96 0.00 0.90", "O 0.00 -1.96 0.90", "O 0.00 1.96 0.90", "Mg -2.24 0.00 -1.21", "Mg 2.24 0.00 -1.21", "Mg 0.00 2.24 -1.21", "Mg 0.00 -2.24 -1.21", "Mg 0.00 0.00 -3.36", "O -2.07 2.07 -1.19", "O -2.07 -2.07 -1.19", "Mg 2.12 0.00 3.03", "O 2.07 2.07 -1.19", "O 2.07 -2.07 -1.19", "Mg -2.12 0.00 3.03", "Mg 0.00 -2.12 3.03", "Mg 0.00 2.12 3.03"], "next_state_found": {"method": "HSE06", "higher_by_eV": {"HSE06": 0.63}, "net_spin_μB": 0, "structure": "One Al lies on a 6-fold site of Mg, with 5 O at 1.83 to 2.05 Å and 1 N at 1.90 Å. One N lies 0.52 Å from a 6-fold site of O, with 1 O at 1.71 Å, 1 Al at 1.90 Å and 3 Mg at 2.05 to 2.17 Å. Those two atoms are 1.90 Å apart. Of the host's other atoms, these have drawn apart: Mg–O from 2.10 to 2.78 Å and O–Mg from 2.10 to 2.89 Å."}}, {"method": "HSE06", "charge": 1, "stable_for_fermi_levels_eV": [0.54, 1.77], "net_spin_μB": 1, "structure": "One Al lies on a 6-fold site of Mg, with 5 O at 1.95 to 1.99 Å and 1 N at 1.98 Å. One N lies on a 6-fold site of O, with 1 Al at 1.98 Å and 5 Mg at 2.15 to 2.24 Å. Those two atoms are 1.99 Å apart. Its largest moments, in μB, are 0.77 on N.", "energy_eV": {"HSE06": 1569.231}, "of_which_Kumagai_Oba_correction_eV": 0.16, "nearest_atoms": ["Al -0.99 0.00 0.00", "N 0.99 0.00 0.00", "O -2.94 0.00 0.00", "O -0.99 -1.99 0.00", "O -0.99 0.00 1.99", "O -0.99 1.99 0.00", "O -0.99 0.00 -1.99", "Mg 1.13 -0.04 -2.15", "Mg 1.13 0.04 2.15", "Mg 1.14 2.15 0.04", "Mg 1.13 -2.15 -0.04", "Mg 3.23 0.00 0.00", "O 1.12 2.07 -2.07", "O 1.12 -2.07 2.07"]}, {"method": "HSE06", "charge": 0, "stable_for_fermi_levels_eV": [1.77, 6.54], "net_spin_μB": 0, "structure": "One N lies on a 6-fold site of O, with 1 Al at 1.90 Å and 5 Mg at 2.07 to 2.15 Å. One Al lies on a 6-fold site of Mg, with 1 N at 1.90 Å and 5 O at 2.02 to 2.05 Å. Those two atoms are 1.90 Å apart.", "energy_eV": {"HSE06": 1571.003}, "of_which_Kumagai_Oba_correction_eV": 0, "nearest_atoms": ["N 0.00 0.00 0.95", "Al 0.00 0.00 -0.95", "O -2.02 0.00 -1.07", "O 0.00 -2.02 -1.07", "O 0.00 2.02 -1.07", "O 2.02 0.00 -1.07", "O 0.00 0.00 -3.01", "Mg 0.00 2.07 1.07", "Mg 2.07 0.00 1.07", "Mg -2.07 0.00 1.07", "Mg 0.00 -2.07 1.07", "Mg 0.00 0.00 3.10"]}], "search": {"charges_tried": [-2, -1, 0, 1, 2, 3, 4, 5, 6], "r2SCAN_relaxations_in_the_small_cell": 434, "r2SCAN_relaxations_in_the_main_cell": 38, "HSE06_relaxations": 18}, "host_crystal": {"lattice": "relaxed in r²SCAN", "primitive_cell_Å": ["2.1022 -2.1022 0.0000", "-2.1022 0.0000 -2.1022", "2.1022 2.1022 0.0000"], "atoms_Å": ["Mg 0.0000 0.0000 0.0000", "O 2.1022 0.0000 0.0000"], "static_permittivity_in_r2SCAN_xx_yy_zz": [9.8, 9.8, 9.8], "supercells": {"small": {"atoms": 78, "nearest_image_Å": 9.9}, "main": {"atoms": 160, "nearest_image_Å": 12.6, "matrix": [[1, 4, 5], [-1, -2, 3], [3, -2, -1]], "k_point": [0.23, -0.23, -0.25]}, "large": {"atoms": 350, "nearest_image_Å": 16}}}, "notes_on_the_results": {"notes_with_values_in_HSE06_unless_they_name_another_method": ["Al_Mg–N_O(+4) has a charge correction of 2.8 eV, so its energy is less sure.", "N_O(+4) has a charge correction of 2.9 eV, so its energy is less sure."]}, "run_times": ["search of many r²SCAN relaxations, four at a time, in the small cell, 12 runs (78 atoms): 369 to 1,139 s each on 16 vCPUs (AMD EPYC).", "r²SCAN relaxation, in the main cell, 41 runs: 43 to 368 s each on 8 vCPUs (AMD EPYC, Intel Xeon).", "HSE06 band edges, in the primitive cell (2 atoms): 10 s on 32 vCPUs (AMD EPYC).", "r²SCAN band edges, in the primitive cell, 2 runs (2 atoms): 6 to 21 s each on 32 vCPUs (AMD EPYC).", "HSE06 relaxation, in the main cell, 19 runs: 5 to 17 s each on one H100.", "r²SCAN relaxation, in the large cell, 5 runs: 5 to 10 s each on one H100.", "PBE0 relaxation, in the main cell, 5 runs: 5 to 10 s each on one H100.", "PBE0 band edges, in the primitive cell (2 atoms): 7 s on 32 vCPUs (AMD EPYC)."]}